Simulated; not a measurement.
{"molecule": "ZrCpF", "what": "How (cyclopentadienyl)fluorozirconium ionises, takes up an electron and breaks into ions, in the gas", "formula": "C5H5FZr", "ligands": {"Cp": "cyclopentadienyl"}, "about": "Each species is calculated as one molecule in vacuum, in its lowest form found. Molecules are chosen to fill series, and some have never been made.", "series": ["The ions of MCpF, in the gas", "The ions of ZrFX, in the gas", "The ions of ZrCpX, in the gas", "The ions of ZrCp₂₋ₙFₙ, in the gas", "The ions of ZrCpFₙ, in the gas", "Ions by the loss of Cp from MCpF, in the gas", "Ions by the loss of X from ZrFX, in the gas", "Ions by the loss of Cp from ZrCpX, in the gas", "Ions by the loss of Cp from ZrCpFₙ, in the gas", "Ions by the loss of F from MCpF, in the gas", "Ions by the loss of F from ZrFX, in the gas", "Ions by the loss of X from ZrCpX, in the gas", "Ions by the loss of F from ZrCpFₙ, in the gas"], "method": {"program": "PySCF 2.15.1, with density fitting. Our own code converges most of its orbitals, by direct minimisation, moves the atoms, and does some of its sums in a faster order.", "structures": "Relaxed in ωB97X-D3(BJ) and def2-TZVP (def2-SVP on C and H past 12 atoms), with core potentials beyond Kr, and with diffuse s and p functions for an anion. Differences of its forces gave the harmonic vibrations. Hirshfeld's charges and spins rest on spherical, spin-restricted Hartree–Fock atoms in their ground configurations, with fractional fillings.", "search": "A neutral's shapes, conformers and spins were searched with the learned potential OrbMol-v2, and then with DFT. Each ion was relaxed in its likely spins, first in def2-SVP, from the neutral's structure, from forms that the potential proposed and, with up to 8 atoms, from stretched and bent ones. It's the lowest form that any start reached, even if its bonds changed. Other isomers weren't searched for, and may lie lower.", "energies": "Differences of single points on those structures, with all electrons and scalar relativity (X2C), in x2c-TZVPPall with diffuse s, p and d functions (on H, x2c-TZVPall with a diffuse s). Each electronic state is the lowest found in ωB97X-D3(BJ), and the other methods start from it. Open shells are unrestricted, and so is a singlet where that was found to lower it. The main method is ωB97M-V, whose VV10 term is added after convergence, and B2GP-PLYP is a double hybrid. Each species has the spin that is lowest in ωB97M-V, unless all three other functionals put another lower. PBE0, and r²SCAN more so, tend to spread a hole or an extra electron too widely, which makes such ions too stable. An anion counts only if it holds its electron, in ωB97M-V and at its own structure, since the energy of one that doesn't depends on the basis.", "CCSD(T)": "On BHandHLYP's determinant of the same state, in x2c-QZVPPall with diffuse s to f functions (on H, x2c-TZVPPall with diffuse s and p). The empty orbitals are cut to the natural ones with fillings over about 10⁻⁴, and MP2 adds the rest. The valence is correlated, with the outer core of groups 1 to 12 and the filled d shell of groups 13 and 14. It isn't extrapolated to a complete basis.", "shared_terms": "Every method's value includes the same spin–orbit shift, from two-component X2C with Boettger's screening, in a split-valence basis, with 30% exact and 70% non-collinear Slater exchange, whose spin part is scaled where a transition metal's spin would otherwise change. In tests that scaling itself lowered a state by up to 0.14 eV (2% of an ionisation energy), and which states had it isn't recorded. The shift can also miss much of a degenerate level's lowering, which matters most in small radicals of heavy metals. Adiabatic values and thresholds are for 0 K, with the same unscaled zero-point energies. Vertical ones have none. An affinity is positive where the anion lies below the neutral.", "neutrals_whose_search_was_refined_in_PBE0-D3(BJ)_in_dft": ["ZrF", "Cp"]}, "checks_against_measurements": ["On 24 measured vertical ionisation energies of transition metals' compounds (d⁰ and d¹⁰ halides and oxides, metallocenes and two carbonyls), ωB97M-V is off by a mean of 0.22 eV (2.3%), which passes the limit of 5% that was set beforehand, as do its trends. It had no case like this one, so this counts as unchecked.", "On 23 measured adiabatic ionisation energies of transition metals' compounds (small oxides, carbonyls, Cp compounds and three monofluorides), ωB97M-V is off by a mean of 0.22 eV (2.9%), which passes the limit of 5% that was set beforehand, as do its trends. It had no case like this one, so this counts as unchecked.", "On 36 measured adiabatic electron affinities of transition metals' compounds (mostly oxides and carbonyls, with only two halides), ωB97M-V is off by a mean of 0.20 eV (9.8%), which passes the limit of 12% that was set beforehand, as do its trends. It had no case like this one, so this counts as unchecked.", "On 14 measured vertical detachment energies (two thirds of them of metal halides' closed-shell anions), ωB97M-V is off by a mean of 0.13 eV (2.7%), but that is too few to judge. It gave no value for 1 more. Its mean signed error is -2.0%, and its largest is 0.22 eV. Its differences between related molecules are 17% off, and 5 of the 5 that are clearly not zero have the right sign. The other methods' mean errors are PBE0-D3(BJ) 11.1% on 14, r²SCAN-D4 15.0% on 14, B2GP-PLYP-D3(BJ) 5.4% on 14, CCSD(T) 1.2% on 14.", "On 16 measured thresholds of dissociative ionisation (of halomethanes, three hydrides and three carbonyls), ωB97M-V is off by a mean of 0.25 eV (2.1%), which passes the limit of 3% that was set beforehand, as do its trends. It had no case like this one, so this counts as unchecked.", "Vertical affinities and the other thresholds have no check of their own."], "check_of_the_search": "120 of these molecules, of up to 25 atoms, were drawn at random and calculated again from other starts, with twice the search. Of 63 main-group ones, 59 kept their ionisation energies and adiabatic affinity within 0.05 eV (about 0.5% of an ionisation energy), and in 1 a value changed by over 0.2 eV or only one search found the ion. Of 57 with a transition metal, 54 kept their ionisation energies and adiabatic affinity within 0.05 eV (about 0.5% of an ionisation energy), and in none a value changed by over 0.2 eV or only one search found the ion.", "check_in_a_second_code": "Psi4 1.11 repeated ωB97M-V's single points for 56 small molecules drawn at random, from its own first guess and with no search for the electronic state. Of 99 adiabatic ionisation energies and affinities, 88 agree within 0.02 eV (about 0.2% of an ionisation energy, or 1% of an affinity), and 9 differ by over 0.1 eV. In 8 of those Psi4's total energies are the higher, as they would be if it stopped in a higher state. The median difference is 0.3 meV. ", "doubts": ["Some of these results are doubtful; see the notes after them."], "ionisation": {"vertical_ionisation_energy": {"eV": {"ωB97M-V": 6.0, "PBE0-D3(BJ)": 6.16, "r²SCAN-D4": 6.25, "B2GP-PLYP-D3(BJ)": 6.14, "CCSD(T)": 6.21}, "agreement": "They agree on its sign, and span 0.25 eV (4% of ωB97M-V's).", "of_which_eV": {"spin–orbit": 0.0}}, "adiabatic_ionisation_energy": {"eV": {"ωB97M-V": 5.94, "PBE0-D3(BJ)": 6.07, "r²SCAN-D4": 6.19, "B2GP-PLYP-D3(BJ)": 6.09, "CCSD(T)": 6.15}, "agreement": "They agree on its sign, and span 0.25 eV (4% of ωB97M-V's).", "of_which_eV": {"zero-point": 0.01, "spin–orbit": 0.0}}, "the_ion's_relaxation_from_the_neutral's_structure_in_ωB97M-V_eV": -0.07, "the_orbital_that_is_emptied_in_ωB97M-V": {"percent_on": {"Zr 5s": 52, "Zr 4d": 43}, "rms_radius_Å": 1.9, "without_that_electron_it_is_a": "doublet"}}, "attachment": {"vertical_electron_affinity": {"eV": {"ωB97M-V": 0.42, "PBE0-D3(BJ)": 0.61, "r²SCAN-D4": 0.64, "B2GP-PLYP-D3(BJ)": 0.45, "CCSD(T)": 0.52}, "agreement": "They agree on its sign, and span 0.22 eV (52% of ωB97M-V's).", "of_which_eV": {"spin–orbit": -0.01}}, "adiabatic_electron_affinity": {"eV": {"ωB97M-V": 0.48, "PBE0-D3(BJ)": 0.63, "r²SCAN-D4": 0.67, "B2GP-PLYP-D3(BJ)": 0.48, "CCSD(T)": 0.57}, "agreement": "They agree on its sign, and span 0.19 eV (40% of ωB97M-V's).", "of_which_eV": {"zero-point": 0.04, "spin–orbit": -0.01}}, "anion's_vertical_detachment_energy": {"eV": {"ωB97M-V": 0.49, "PBE0-D3(BJ)": 0.67, "r²SCAN-D4": 0.7, "B2GP-PLYP-D3(BJ)": 0.51, "CCSD(T)": 0.6}, "agreement": "They agree on its sign, and span 0.21 eV (43% of ωB97M-V's).", "of_which_eV": {"spin–orbit": -0.01}}, "the_ion's_relaxation_from_the_neutral's_structure_in_ωB97M-V_eV": -0.02, "the_extra_electron's_orbital_in_the_relaxed_anion_in_ωB97M-V": {"percent_on": {"Zr 4d": 81, "C 2p": 11, "Zr 5s": 4}, "rms_radius_Å": 1.8, "without_that_electron_it_is_a": "triplet"}}, "breaking": {"a_threshold_is": "The least energy that an electron has to bring, for two parts at rest in their lowest forms. An ion can appear later than that, since no barrier or rate of breaking is calculated, and attachment happens only at the molecule's resonances, which aren't calculated either. A negative threshold means that the step gives out energy. To break a bond into neutrals or an ion pair, an electron usually has to excite the molecule first, which can take several eV more than the energy given. Only the breaks that are listed were calculated, and another, such as one within a ligand or the loss of H2 or HX, may need less.", "breaks": [{"parts": [{"species": "ZrF", "name": "zirconium monofluoride", "spins": {"ZrF": "doublet", "ZrF⁺": "triplet", "ZrF⁻": "triplet"}, "in_ωB97M-V_eV": {"adiabatic ionisation energy": 6.77, "adiabatic electron affinity": 0.78}}, {"species": "Cp", "name": "cyclopentadienyl radical", "spins": {"Cp": "doublet", "Cp⁺": "triplet", "Cp⁻": "singlet"}, "in_ωB97M-V_eV": {"adiabatic ionisation energy": 8.32, "adiabatic electron affinity": 1.78}}], "thresholds": [{"bond dissociation energy at 0 K": "ZrCpF → ZrF + Cp", "eV": {"ωB97M-V": 4.56, "PBE0-D3(BJ)": 4.87, "r²SCAN-D4": 4.66, "B2GP-PLYP-D3(BJ)": 4.83, "CCSD(T)": 4.6}, "agreement": "They agree on its sign, and span 0.31 eV (7% of ωB97M-V's).", "of_which_eV": {"zero-point": -0.14, "spin–orbit": -0.03}}, {"dissociative ionisation": "e⁻ + ZrCpF → ZrF⁺ + Cp + 2 e⁻", "eV": {"ωB97M-V": 11.32, "PBE0-D3(BJ)": 11.42, "r²SCAN-D4": 11.31, "B2GP-PLYP-D3(BJ)": 11.53, "CCSD(T)": 11.5}, "agreement": "They agree on its sign, and span 0.22 eV (2% of ωB97M-V's).", "of_which_eV": {"zero-point": -0.14, "spin–orbit": 0.0}, "dissociation_energy_of_ZrCpF⁺_into_these_in_ωB97M-V_eV": 5.39}, {"dissociative ionisation": "e⁻ + ZrCpF → ZrF + Cp⁺ + 2 e⁻", "eV": {"ωB97M-V": 12.87, "PBE0-D3(BJ)": 13.11, "r²SCAN-D4": 12.86, "B2GP-PLYP-D3(BJ)": 13.01, "CCSD(T)": 12.99}, "agreement": "They agree on its sign, and span 0.25 eV (2% of ωB97M-V's).", "of_which_eV": {"zero-point": -0.07, "spin–orbit": -0.03}, "dissociation_energy_of_ZrCpF⁺_into_these_in_ωB97M-V_eV": 6.94}, {"dissociative attachment": "e⁻ + ZrCpF → ZrF⁻ + Cp", "eV": {"ωB97M-V": 3.77, "PBE0-D3(BJ)": 3.87, "r²SCAN-D4": 3.81, "B2GP-PLYP-D3(BJ)": 4.12, "CCSD(T)": 3.82}, "agreement": "They agree on its sign, and span 0.35 eV (9% of ωB97M-V's).", "of_which_eV": {"zero-point": -0.15, "spin–orbit": 0.0}, "dissociation_energy_of_ZrCpF⁻_into_these_in_ωB97M-V_eV": 4.25}, {"dissociative attachment": "e⁻ + ZrCpF → ZrF + Cp⁻", "eV": {"ωB97M-V": 2.77, "PBE0-D3(BJ)": 3.14, "r²SCAN-D4": 2.97, "B2GP-PLYP-D3(BJ)": 2.99, "CCSD(T)": 2.79}, "agreement": "They agree on its sign, and span 0.37 eV (13% of ωB97M-V's).", "of_which_eV": {"zero-point": -0.14, "spin–orbit": -0.03}, "dissociation_energy_of_ZrCpF⁻_into_these_in_ωB97M-V_eV": 3.25}, {"ion pair": "e⁻ + ZrCpF → ZrF⁺ + Cp⁻ + e⁻", "eV": {"ωB97M-V": 9.54, "PBE0-D3(BJ)": 9.69, "r²SCAN-D4": 9.62, "B2GP-PLYP-D3(BJ)": 9.69, "CCSD(T)": 9.69}, "agreement": "They agree on its sign, and span 0.15 eV (2% of ωB97M-V's).", "of_which_eV": {"zero-point": -0.14, "spin–orbit": 0.0}}]}, {"parts": [{"species": "ZrCp", "name": "(cyclopentadienyl)zirconium", "spins": {"ZrCp": "quartet", "ZrCp⁺": "triplet", "ZrCp⁻": "triplet"}, "in_ωB97M-V_eV": {"adiabatic ionisation energy": 5.34, "adiabatic electron affinity": 0.64}}, {"species": "F", "name": "fluorine atom", "spins": {"F": "doublet", "F⁺": "triplet", "F⁻": "singlet"}, "in_ωB97M-V_eV": {"adiabatic ionisation energy": 17.43, "adiabatic electron affinity": 3.34}}], "thresholds": [{"bond dissociation energy at 0 K": "ZrCpF → ZrCp + F", "eV": {"ωB97M-V": 6.93, "PBE0-D3(BJ)": 6.7, "r²SCAN-D4": 6.86, "B2GP-PLYP-D3(BJ)": 7.04, "CCSD(T)": 7.0}, "agreement": "They agree on its sign, and span 0.34 eV (5% of ωB97M-V's).", "of_which_eV": {"zero-point": -0.06, "spin–orbit": 0.0}}, {"dissociative ionisation": "e⁻ + ZrCpF → ZrCp⁺ + F + 2 e⁻", "eV": {"ωB97M-V": 12.28, "PBE0-D3(BJ)": 12.18, "r²SCAN-D4": 12.36, "B2GP-PLYP-D3(BJ)": 12.36, "CCSD(T)": 12.44}, "agreement": "They agree on its sign, and span 0.26 eV (2% of ωB97M-V's).", "of_which_eV": {"zero-point": -0.04, "spin–orbit": 0.0}, "dissociation_energy_of_ZrCpF⁺_into_these_in_ωB97M-V_eV": 6.34}, {"dissociative ionisation": "e⁻ + ZrCpF → ZrCp + F⁺ + 2 e⁻", "eV": {"ωB97M-V": 24.36, "PBE0-D3(BJ)": 24.13, "r²SCAN-D4": 24.39, "B2GP-PLYP-D3(BJ)": 24.41, "CCSD(T)": 24.33}, "agreement": "They agree on its sign, and span 0.28 eV (1% of ωB97M-V's).", "of_which_eV": {"zero-point": -0.06, "spin–orbit": 0.0}, "dissociation_energy_of_ZrCpF⁺_into_these_in_ωB97M-V_eV": 18.43}, {"dissociative attachment": "e⁻ + ZrCpF → ZrCp⁻ + F", "eV": {"ωB97M-V": 6.29, "PBE0-D3(BJ)": 6.09, "r²SCAN-D4": 6.22, "B2GP-PLYP-D3(BJ)": 6.37, "CCSD(T)": 6.12}, "agreement": "They agree on its sign, and span 0.28 eV (4% of ωB97M-V's).", "of_which_eV": {"zero-point": -0.07, "spin–orbit": 0.0}, "dissociation_energy_of_ZrCpF⁻_into_these_in_ωB97M-V_eV": 6.77}, {"dissociative attachment": "e⁻ + ZrCpF → ZrCp + F⁻", "eV": {"ωB97M-V": 3.6, "PBE0-D3(BJ)": 3.48, "r²SCAN-D4": 3.58, "B2GP-PLYP-D3(BJ)": 3.69, "CCSD(T)": 3.66}, "agreement": "They agree on its sign, and span 0.21 eV (6% of ωB97M-V's).", "of_which_eV": {"zero-point": -0.06, "spin–orbit": 0.01}, "dissociation_energy_of_ZrCpF⁻_into_these_in_ωB97M-V_eV": 4.07}, {"ion pair": "e⁻ + ZrCpF → ZrCp⁺ + F⁻ + e⁻", "eV": {"ωB97M-V": 8.94, "PBE0-D3(BJ)": 8.96, "r²SCAN-D4": 9.07, "B2GP-PLYP-D3(BJ)": 9.01, "CCSD(T)": 9.1}, "agreement": "They agree on its sign, and span 0.16 eV (2% of ωB97M-V's).", "of_which_eV": {"zero-point": -0.04, "spin–orbit": 0.0}}]}], "notes": ["In ωB97M-V the lowest dissociative ionisation here is e⁻ + ZrCpF → ZrF⁺ + Cp + 2 e⁻, at 11.32 eV. It's the lowest in the other methods too.", "In ωB97M-V the lowest dissociative attachment here is e⁻ + ZrCpF → ZrF + Cp⁻, at 2.77 eV. It's the lowest in the other methods too."]}, "structures": [{"species": "ZrCpF", "spin": "triplet", "⟨S²⟩_in_ωB97M-V": 2.0, "spins_relaxed": ["singlet", "triplet"], "electronic_energies_of_other_low_spins_over_this_one_eV": {"singlet": {"ωB97M-V": 0.11, "PBE0-D3(BJ)": 0.15, "r²SCAN-D4": 0.14, "B2GP-PLYP-D3(BJ)": 0.15, "note": "This is a mixture of spins (⟨S²⟩ is 0.99 in ωB97M-V), so the pure singlet's gap may differ much. It's probably about twice as large."}}, "starts_relaxed": {"by the learned potential": 50, "by DFT": 2}, "in_ωB97X-D3(BJ)": {"parts": [{"part": "Zr", "count": 1, "Hirshfeld_charge_e": 0.48, "Hirshfeld_spin": 1.72}, {"part": "Cp", "count": 1, "distances_Å": {"Zr–C": [2.432, 2.466, 2.472, 2.528, 2.532]}, "Hirshfeld_charge_e": -0.15, "Hirshfeld_spin": 0.26}, {"part": "F", "count": 1, "distances_Å": {"Zr–F": 1.956}, "Hirshfeld_charge_e": -0.33, "Hirshfeld_spin": 0.02}], "angles_degrees": {"Cp–Zr–F": [173]}, "zero_point_energy_eV": 2.326, "atoms_Å": "Zr 0.000 0.000 0.000; C -2.200 -1.125 -0.050; C -1.488 -1.716 -1.119; C -1.236 -0.723 -2.084; C -1.789 0.495 -1.623; C -2.392 0.248 -0.360; H -2.560 -1.636 0.831; H -1.170 -2.747 -1.175; H -0.696 -0.864 -3.010; H -1.785 1.435 -2.155; H -2.947 0.963 0.231; F 1.511 0.654 1.056"}}, {"species": "ZrCpF⁺", "spin": "doublet", "⟨S²⟩_in_ωB97M-V": 0.75, "spins_relaxed": ["doublet", "quartet"], "starts_relaxed": {"by the learned potential": 36, "by DFT": 5}, "in_ωB97X-D3(BJ)": {"parts": [{"part": "Zr", "count": 1, "Hirshfeld_charge_e": 1.05, "Hirshfeld_spin": 0.88}, {"part": "Cp", "count": 1, "distances_Å": {"Zr–C": [2.378, 2.405, 2.418, 2.464, 2.473]}, "Hirshfeld_charge_e": 0.21, "Hirshfeld_spin": 0.12}, {"part": "F", "count": 1, "distances_Å": {"Zr–F": 1.9}, "Hirshfeld_charge_e": -0.26, "Hirshfeld_spin": 0.0}], "angles_degrees": {"Cp–Zr–F": [176]}, "zero_point_energy_eV": 2.339, "atoms_Å": "Zr 0.000 0.000 0.000; C 0.649 -1.886 1.295; C 1.383 -1.966 0.075; C 2.301 -0.882 0.047; C 2.138 -0.134 1.235; C 1.119 -0.745 2.010; H -0.088 -2.598 1.644; H 1.292 -2.741 -0.675; H 3.007 -0.668 -0.745; H 2.696 0.752 1.507; H 0.787 -0.425 2.989; F -1.450 0.916 -0.817"}}, {"species": "ZrCpF⁻", "spin": "quartet", "⟨S²⟩_in_ωB97M-V": 3.75, "spins_relaxed": ["doublet", "quartet"], "electronic_energies_of_other_low_spins_over_this_one_eV": {"doublet": {"ωB97M-V": -0.08, "PBE0-D3(BJ)": 0.16, "r²SCAN-D4": 0.1, "B2GP-PLYP-D3(BJ)": 0.0}}, "starts_relaxed": {"by the learned potential": 36, "by DFT": 6}, "in_ωB97X-D3(BJ)": {"parts": [{"part": "Zr", "count": 1, "Hirshfeld_charge_e": -0.04, "Hirshfeld_spin": 2.38}, {"part": "Cp", "count": 1, "distances_Å": {"Zr–C": [2.433, 2.455, 2.468, 2.506, 2.514]}, "Hirshfeld_charge_e": -0.58, "Hirshfeld_spin": 0.59}, {"part": "F", "count": 1, "distances_Å": {"Zr–F": 2.006}, "Hirshfeld_charge_e": -0.38, "Hirshfeld_spin": 0.02}], "angles_degrees": {"Cp–Zr–F": [161]}, "zero_point_energy_eV": 2.286, "atoms_Å": "Zr 0.000 0.000 0.000; C -2.241 -1.002 0.042; C -1.574 -1.656 -1.031; C -1.305 -0.691 -2.035; C -1.802 0.563 -1.590; C -2.385 0.372 -0.305; H -2.599 -1.471 0.948; H -1.317 -2.703 -1.072; H -0.799 -0.876 -2.971; H -1.765 1.492 -2.140; H -2.873 1.131 0.291; F 1.301 0.811 1.293"}}], "notes_on_the_results": {"doubts": ["The methods disagree on the spin of ZrCpF⁻: the doublet is lower in ωB97M-V, by up to 0.08 eV. The relaxed ZrCpF⁻ is taken as the quartet in every method.", "The methods disagree on the spin of ZrF: the quartet is lower in PBE0-D3(BJ) and r²SCAN-D4, by up to 0.18 eV. The relaxed ZrF is taken as the doublet in every method.", "In the reference determinant of B2GP-PLYP-D3(BJ), ZrF is a mixture of spins (⟨S²⟩ is 0.92, against 0.75 for a pure doublet), which makes B2GP-PLYP-D3(BJ) less sure.", "In the reference determinant of B2GP-PLYP-D3(BJ), ZrF⁻ is a mixture of spins (⟨S²⟩ is 2.21, against 2.00 for a pure triplet), which makes B2GP-PLYP-D3(BJ) less sure.", "The doublet of ZrCp lies too close to its quartet to be sure of its spin.", "In ωB97M-V, ZrCp⁻ is a mixture of spins (⟨S²⟩ is 2.20, against 2.00 for a pure triplet), and no energy is corrected for that."]}, "run_times": ["search over shapes, conformers and spins, with the learned potential OrbMol-v2, 2 runs (11 to 12 atoms): 45 s each on 4 vCPUs (AMD EPYC).", "ωB97X-D3(BJ) relaxations of a neutral species, with its vibrations, and its single points in four functionals and with spin–orbit coupling, and its ions at that structure, its Hartree–Fock orbitals and its dipole in small fields, in PySCF, 2 runs (11 to 12 atoms): 787 to 2,549 s each on 8 vCPUs (AMD EPYC).", "CCSD(T) in a quadruple-zeta basis, in PySCF, 12 runs (11 to 12 atoms): 1,392 to 5,414 s each on 16 vCPUs (AMD EPYC, Intel Xeon).", "search over the ions' shapes, conformers and spins, with the learned potential OrbMol-v2, 3 runs (10 to 12 atoms): 28 to 65 s each on 4 vCPUs (AMD EPYC).", "ωB97X-D3(BJ) relaxations of a cation, with its vibrations, and its single points in four functionals and with spin–orbit coupling, in PySCF, 2 runs (11 to 12 atoms): 1,090 to 1,118 s each on 8 vCPUs (AMD EPYC).", "ωB97X-D3(BJ) relaxations of an anion, with its vibrations, and its single points in four functionals and with spin–orbit coupling, in PySCF, 2 runs (11 to 12 atoms): 1,820 to 2,088 s each on 8 vCPUs (AMD EPYC).", "ωB97X-D3(BJ) relaxations of a neutral species, with its vibrations, and its single points in four functionals and with spin–orbit coupling, and its ions at that structure, its Hartree–Fock orbitals and its dipole in small fields, in PySCF, 3 runs (1 to 10 atoms): 14 to 519 s each on 4 vCPUs (AMD EPYC, Intel Xeon).", "CCSD(T) in a quadruple-zeta basis, in PySCF, 6 runs (1 to 2 atoms): 7 to 180 s each on 4 vCPUs (AMD EPYC, Intel Xeon).", "ωB97X-D3(BJ) relaxations of a cation, with its vibrations, and its single points in four functionals and with spin–orbit coupling, in PySCF, 3 runs (1 to 10 atoms): 10 to 537 s each on 4 vCPUs (AMD EPYC, Intel Xeon).", "ωB97X-D3(BJ) relaxations of an anion, with its vibrations, and its single points in four functionals and with spin–orbit coupling, in PySCF, 3 runs (1 to 10 atoms): 13 to 441 s each on 4 vCPUs (AMD EPYC, Intel Xeon).", "CCSD(T) in a quadruple-zeta basis, in PySCF, 3 runs (10 atoms): 145 to 487 s each on 8 vCPUs (AMD EPYC, Intel Xeon)."]}